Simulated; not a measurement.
{"formula": "La7Ga3N2", "space_group": "Cmmm", "property": "plasma frequency and Fermi velocity", "method": {"name": "r²SCAN", "program": "The DFT code and BoltzTraP2 26.3.1", "known_error": "In our tests on 28 metals, its plasma frequencies missed the measured ones by 13% in the median and were mostly too high, most of all in the magnets Fe and FeSn, at 1.7 and 2.6 times the measured."}, "notes": ["BoltzTraP2 interpolated the bands from 793 irreducible k-points. The sums over the Fermi surface are at 300 K, without spin–orbit coupling. The plasma frequency is Drude's, unscreened. All electrons are taken to have one mean free path λ, which isn't calculated. Correlations that make electrons heavier are left out."], "structure": {"cell": {"a": 5.117, "b": 24.855, "c": 4.945}, "sites": [["La", "2a", 0, 0, 0], ["La", "4i", 0, 0.2044, 0], ["La", "4i", 0, 0.3964, 0], ["La", "4j", 0, 0.0977, 0.5], ["Ga", "2c", 0.5, 0, 0.5], ["Ga", "4j", 0, 0.308, 0.5], ["N", "4i", 0, 0.1043, 0]], "relaxed_in": "r²SCAN", "starting_structure": "a calculated one from the Alexandria database"}, "values": {"plasma_frequency_eV": 2.52, "rms_fermi_velocity_1e5_m_per_s": 2.93, "resistivity_times_mean_free_path_1e-16_ohm_m2": 25.5, "lowest_plasma_frequency_eV": 2.48, "highest_plasma_frequency_eV": 2.58, "resistivity_times_mean_free_path_along_best_axis_1e-16_ohm_m2": 23.9, "resistivity_times_mean_free_path_along_worst_axis_1e-16_ohm_m2": 27.1}, "ground_state": {"method": "r²SCAN", "program": "dft", "energy_above_hull_meV_per_atom": 65, "magnetic_order": "none"}, "notes_on_the_results": {"notes": ["The plasma frequency is 2.58 eV along a, 2.50 along b and 2.48 along c, with a root mean square of 2.52. On their own k-mesh, these sums have 0.74 states per eV and atom at the Fermi level.", "The resistivity times λ is 23.9 × 10⁻¹⁶ Ω m² along a, 25.8 along c and 27.1 along b, with a harmonic mean of 25.5."]}, "run_times": {"this_property": ["r²SCAN single point with band energies, 7 runs (12 atoms, 144 k-points): from 12 s (bands at 60 k-points) to 57 s (bands at 320 k-points) on 16 vCPUs (AMD EPYC), summing to 4.2 min.", "BoltzTraP2, band interpolation and Boltzmann transport, 4 runs (12 atoms, 9 bands): from 4 s (60 irreducible k-points) to 6 s (793 irreducible k-points) on 4 vCPUs (AMD EPYC), summing to 18 s.", "Together these used 69 vCPU-minutes."]}}